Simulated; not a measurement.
{"formula": "SbO2", "space_group": "Pna2_1", "property": "relaxed structure and ground state", "method": {"name": "vdW-DF3-opt2", "program": "VASP 6.6.1", "in_general": "The crystal is relaxed with density functional theory in VASP, a plane-wave PAW code, using vdW-DF3-opt2, a nonlocal van der Waals functional, with spin. DFT starts from a learned potential's guess (PET-MAD or PET-OMat) where that lies near the starting structure, and from the starting structure too where the guess goes far. A few collinear magnetic orders are tried wherever a moment survives, and the relaxation keeps the starting symmetry unless such an order lowers it. All this is at 0 K, for perfectly ordered crystals, without zero-point energy, spin–orbit coupling or a Hubbard U. VASP gives the energies, forces and stresses, and our own optimiser moves the atoms and the cell, with the stress corrected for the finite cutoff.", "caveats": ["This is the usual orthorhombic Sb₂O₄. An early report has it as cubic."]}, "values": {"volume_Å3_per_atom": 13.2, "density_g_per_cm3": 6.45, "formation_energy_eV_per_atom": -1.484, "band_gap_eV": 2.06, "least_direct_gap_eV": 2.08, "magnetic_order": "none"}, "structure": {"cell": {"a": 5.496, "b": 4.86, "c": 11.856}, "sites": [["Sb", "4a", 0.0253, 0.0316, 0], ["Sb", "4a", 0.1269, 0.5018, 0.2478], ["O", "4a", 0.0767, 0.8057, 0.8068], ["O", "4a", 0.1477, 0.6656, 0.4062], ["O", "4a", 0.1598, 0.3019, 0.6878], ["O", "4a", 0.1823, 0.3424, 0.093]], "relaxed_in": "vdW-DF3-opt2", "starting_structure": "a measured one from the Crystallography Open Database", "before_relaxation": {"space_group": "Pna2_1", "cell": {"a": 5.434, "b": 4.809, "c": 11.779}, "sites": [["Sb", "4a", 0.0225, 0.0358, 0], ["Sb", "4a", 0.1273, 0.5008, 0.2483], ["O", "4a", 0.0822, 0.7979, 0.8052], ["O", "4a", 0.1482, 0.668, 0.4076], ["O", "4a", 0.1512, 0.2946, 0.6912], ["O", "4a", 0.1825, 0.3428, 0.0952]]}}, "measured": ["Measured at an unlisted temperature: a = 5.434 Å, b = 4.809 Å and c = 11.779 Å (Amador et al., Inorganic Chemistry, 1988; COD 9012516). The relaxed volume is 2.9% larger. In the measured cell, the relaxed fractional coordinates put every atom within 0.07 Å of its measured place."], "notes_on_the_results": {"notes": ["Relaxed SbO₂: space group Pna2_1, 24 atoms in the primitive cell, 13.20 Å³ per atom, 6.45 g/cm³", "Neighbours: Sb1 has 6 O (4 at 2.06 to 2.27, 1 at 2.56 and 1 at 2.94 Å) [1 more O at 3.03 Å]. Sb2 has 6 O at 1.97 to 2.04 Å [SbO₆ octahedron, angles 80 to 101°]. O1 has 3 Sb (1 at 1.99, 1 at 2.01 and 1 at 2.56 Å, the nearest two 133° apart). O2 has 3 Sb (1 at 2.04, 1 at 2.08 and 1 at 2.21 Å). O3 has 3 Sb (1 at 1.97, 1 at 2.00 and 1 at 2.94 Å, the nearest two 134° apart). O4 has 3 Sb (1 at 2.02, 1 at 2.06 and 1 at 2.27 Å). The shortest Sb–Sb distance is 3.47 Å.", "Formation energy: −1.484 eV per atom, from rhombohedral Sb (space group R-3m) and O₂ molecules.", "Magnetism: no moments survive from a start with parallel spins.", "Band gap (vdW-DF3-opt2): 2.06 eV, indirect, from Γ to a point near k = (0, 0, 0.27). At their nearest, the two edges' k-points lie 0.14 Å⁻¹ apart. The least direct gap is 2.08 eV, at a point near k = (0, 0, 0.17). Here k is in the reciprocal axes of the conventional cell."]}, "run_times": {"this_calculation": ["VASP, vdW-DF3-opt2 single point, 2 runs (24 atoms): 2.1 min (18 k-points, spin-polarised, light settings) and 2.5 min (60 k-points) on 32 vCPUs.", "The learned potential PET-OMat, finite-difference Hessian to precondition DFT's relaxation (24 atoms): 11 s on 4 vCPUs (Intel Xeon).", "VASP, vdW-DF3-opt2 relaxation (24 atoms, 18 k-points, 3 steps): 3.5 min on 32 vCPUs (AMD EPYC).", "VASP, vdW-DF3-opt2 single point with band energies (24 atoms, 36 k-points, bands at 90 k-points): 7.6 min on 32 vCPUs (AMD EPYC).", "Together these used 8.4 vCPU-hours."]}}